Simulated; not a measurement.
{"formula": "Ba2Sr2Y2Cu6O13", "space_group": "Fmm2", "property": "a calculation that gave no result", "of": {"calculation": "magnetocrystalline anisotropy", "settings": {"functional": "r2SCAN", "self-consistent": false}}, "method": {"name": "magnetocrystalline anisotropy, for the crystal as relaxed in r²SCAN+U (U = 3 eV on Cu)", "program": "dft"}, "notes": ["The remaining notes are on the crystal's structure and ground state.", "In our tests on ten oxides and oxychlorides of divalent Cu, the gap in r²SCAN with a U missed measured ones by 0.4 eV on average, and was from 1.0 too narrow to 0.4 too wide.", "r²SCAN+U can choose the wrong magnetic order, or give one to a crystal that really has none."], "structure": {"cell": {"a": 7.6, "b": 7.775, "c": 23.211}, "sites": [["Ba", "8d", 0.2432, 0, 0], ["Sr", "8d", 0.2447, 0, 0.1943], ["Y", "8d", 0.2498, 0, 0.8434], ["Cu", "8c", 0, 0.2397, 0.0988], ["Cu", "8c", 0, 0.2481, 0.7716], ["Cu", "8c", 0, 0.2489, 0.4138], ["O", "4a", 0, 0, 0.1096], ["O", "4a", 0, 0, 0.2781], ["O", "4a", 0, 0, 0.404], ["O", "4a", 0, 0, 0.7844], ["O", "4a", 0, 0, 0.9074], ["O", "8b", 0.25, 0.25, 0.2815], ["O", "8b", 0.25, 0.25, 0.4047], ["O", "8c", 0, 0.211, 0.6749], ["O", "8c", 0, 0.2329, 0.5208]], "relaxed_in": "r²SCAN+U (U = 3 eV on Cu)", "starting_structure": "a calculated one from the Materials Project"}, "ground_state": {"method": "r²SCAN+U", "program": "dft", "energy_above_hull_meV_per_atom": 36, "magnetic_order": "antiferromagnetic"}, "notes_on_the_results": {"notes": ["The anisotropy is not settled, since the spins' response to spin–orbit coupling could not be solved in second variation. Self-consistent runs, which don't need that response, weren't made."]}, "run_times": {"this_calculation": ["r²SCAN single point with force-theorem magnetic anisotropy, stopped by an error (25 atoms, 25 k-points, spin-polarised): 79 s on 16 vCPUs (AMD EPYC).", "r²SCAN single point (25 atoms, 25 k-points, spin-polarised): 2.3 min on 4 vCPUs (AMD EPYC).", "r²SCAN single point (25 atoms, 75 k-points, spin-polarised): 1.7 min on 16 vCPUs (AMD EPYC).", "pymatgen, Ewald sums of magnetic dipoles: 1 s on 4 vCPUs (Intel Xeon).", "Together these used 58 vCPU-minutes."]}}